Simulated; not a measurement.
{"formula": "YB6", "space_group": "Pm-3m", "property": "the elastic constants, and the bulk, shear and Young's moduli", "method": {"name": "small strains, starting from the crystal as relaxed in LDA", "program": "our DFT code", "run_in": "LDA", "as_run": ["Our DFT code strained the relaxed crystal, in LDA."], "in_general": "The cell is strained slightly along each independent direction, its atoms are relaxed, and the elastic constants are read from the stresses, in the ground state's own method and magnetic order. The moduli are Hill's means for a dense polycrystal at 0 K. They say how a perfect crystal gives at first, and nothing of when it yields or breaks. Our DFT code, VASP or ABINIT gives the forces and stresses, and our own scripts fit the constants to them. Outside our DFT code they also relax the atoms, and they correct VASP's stress for its cutoff."}, "notes": ["Our DFT code strained the relaxed crystal, in LDA."], "caution": "Some of these results are doubtful; see the notes after them.", "structure": {"cell": {"a": 4.041}, "sites": [["Y", "1a", 0, 0, 0], ["B", "6f", 0.199, 0.5, 0.5]], "relaxed_in": "LDA", "starting_structure": "a calculated one from the Materials Project"}, "values": {"bulk_modulus_in_GPa": 186, "shear_modulus_in_GPa": 83, "Young's_modulus_in_GPa": 217}, "notes_on_the_results": {"notes": ["Elastic constants in GPa (atoms relaxed under strains of about 2%): C₁₁ = 495, C₁₂ = 32.4, C₄₄ = 35.0.", "A polycrystal, by Hill's mean: bulk modulus 186 GPa, shear modulus 83.3 GPa, Young's modulus 217 GPa, Poisson's ratio 0.31. The crystal is so anisotropic that the mean is only a rough guide, since Reuss's and Voigt's bounds put the shear modulus between 53.1 and 113 GPa."]}, "run_times": {"this_calculation": ["Our DFT code, LDA relaxation in a fixed cell for the elastic constants, 2 runs (7 atoms, 17×17×17 k-mesh, 5 steps): 20 to 25 s each on 16 vCPUs (Intel Xeon)."]}}